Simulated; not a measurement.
{"formula": "LaY2Rh", "space_group": "Pnma", "property": "plasma frequency and Fermi velocity", "method": {"name": "r²SCAN", "program": "The DFT code and BoltzTraP2 26.3.1", "known_error": "In our tests on 28 metals, its plasma frequencies missed the measured ones by 13% in the median and were mostly too high, most of all in the magnets Fe and FeSn, at 1.7 and 2.6 times the measured."}, "notes": ["BoltzTraP2 interpolated the bands from 1400 irreducible k-points. The sums over the Fermi surface are at 300 K, without spin–orbit coupling. The plasma frequency is Drude's, unscreened. All electrons are taken to have one mean free path λ, which isn't calculated. Correlations that make electrons heavier are left out.", "These are the figures of the magnetic order that is given, and can change much with that order."], "caution": "The crystal's structure or ground state is in some doubt; see the notes after the results.", "values": {"plasma_frequency_eV": 1.77, "rms_fermi_velocity_1e5_m_per_s": 2.01, "resistivity_times_mean_free_path_1e-16_ohm_m2": 33.4, "lowest_plasma_frequency_eV": 1.62, "highest_plasma_frequency_eV": 2.0, "resistivity_times_mean_free_path_along_best_axis_1e-16_ohm_m2": 26.7, "resistivity_times_mean_free_path_along_worst_axis_1e-16_ohm_m2": 40.6, "spin_polarisation_of_current_percent": 5}, "structure": {"cell": {"a": 7.213, "b": 9.745, "c": 6.555}, "sites": [["La", "4c", 0.0495, 0.25, 0.1349], ["Y", "8d", 0.1679, 0.067, 0.6725], ["Rh", "4c", 0.3736, 0.25, 0.9438]], "relaxed_in": "r²SCAN", "starting_structure": "a calculated one from the Alexandria database"}, "ground_state": {"method": "r²SCAN", "program": "dft", "energy_above_hull_meV_per_atom": 0, "magnetic_order": "ferromagnetic"}, "notes_on_the_results": {"notes": ["The plasma frequency is 2.00 eV along a, 1.66 along b and 1.62 along c, with a root mean square of 1.77.", "The resistivity times λ is 26.7 × 10⁻¹⁶ Ω m² along a, 36.3 along b and 40.6 along c, with a harmonic mean of 33.4.", "The mean plasma frequency is 1.28 eV for the majority spin and 1.22 eV for the minority spin, which add in squares. In these sums the two spins have 0.51 and 0.35 states per eV and atom, with root-mean-square velocities of 1.89 and 2.16 × 10⁵ m/s. With one relaxation time, the current's spin polarisation is 5%, in favour of the majority spin.", "The remaining notes are on the crystal's structure and ground state.", "DFT often gives a metal weak moments that the real one lacks, so this one's may not be real."]}, "run_times": {"this_property": ["r²SCAN single point with band energies, 12 runs (16 atoms, 200 k-points, spin-polarised): from 75 s (bands at 42 k-points) to 2.3 min (bands at 467 k-points) on 16 vCPUs (AMD EPYC), summing to 22 min.", "BoltzTraP2, band interpolation and Boltzmann transport, 5 runs (16 atoms, 26 bands): from 3 s (42 irreducible k-points) to 14 s (1,400 irreducible k-points) on 4 vCPUs (Intel Xeon), summing to 29 s.", "Together these used 6.0 vCPU-hours."]}}